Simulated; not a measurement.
{"formula": "Ba2ZnSnS5", "space_group": "Cmc2_1", "property": "refractive index and optical absorption", "method": {"name": "r²SCAN+rVV10 by independent particles, moved to HSE06's gap, without excitons, local fields, phonons or spin–orbit coupling", "program": "dft", "known_error": "In our tests on 54 crystals with direct gaps over 1.2 eV, it missed the refractive index measured below the gap by 3% on average, while Abbe numbers were about a quarter too high, and absorption near the edge was often only half the measured."}, "notes": ["The onsets share the error of HSE06's gap. In our tests on 150 semiconductors to which it gave 1 to 4 eV, HSE06 missed the measured gap by 0.3 eV on average, and was up to about 1 eV too narrow in ionic ones."], "caution": "Some of these results are doubtful; see the notes after them.", "values": {"refractive_index_at_long_wavelengths": 2.41, "electronic_permittivity": 5.8, "refractive_index_at_589_nm": 2.58, "refractive_index_at_589_nm_by_polarisation": {"along a": 2.63, "along b": 2.59, "along c": 2.51}, "birefringence_at_long_wavelengths": 0.076, "birefringence_at_589_nm": 0.118, "abbe_number": null, "onset_of_direct_absorption_at_1_per_μm_eV": 1.83, "onset_above_band_gap_eV": 0.35, "onset_of_direct_absorption_at_10_per_μm_eV": 3.23, "direct_absorption_at_589_nm_per_μm": 1.6, "efficiency_of_an_ideal_solar_cell_0.5_μm_thick_by_direct_absorption_percent": 23.4}, "structure": {"cell": {"a": 4.01, "b": 18.021, "c": 12.552}, "sites": [["Ba", "4a", 0, 0.1121, 0], ["Ba", "4a", 0, 0.1271, 0.3843], ["Zn", "4a", 0, 0.4369, 0.2547], ["Sn", "4a", 0, 0.2123, 0.6725], ["S", "4a", 0, 0.07, 0.6557], ["S", "4a", 0, 0.2846, 0.0367], ["S", "4a", 0, 0.305, 0.3137], ["S", "4a", 0, 0.3488, 0.6899], ["S", "4a", 0, 0.5003, 0.4094]], "relaxed_in": "r²SCAN+rVV10", "starting_structure": "a calculated one from the Alexandria database"}, "ground_state": {"method": "r²SCAN+rVV10", "program": "dft", "energy_above_hull_meV_per_atom": 49, "magnetic_order": "none"}, "notes_on_the_results": {"notes": ["Every transition is moved up by 0.57 eV, which makes the least direct gap 1.48 eV, as in HSE06. That is also its band gap.", "The transition across r²SCAN+rVV10's least direct gap, at Γ, is weak: its Kane energy 2|p|²/m is 0.36 eV, as a mean over polarisations (0.00 along a, 0.00 along b and 1.1 along c). The first transition at that point whose mean Kane energy is 1 eV or more lies 2.80 eV higher.", "Direct absorption that is under 1 per μm, but can still matter in a thick piece, begins at the least direct gap of 1.48 eV.", "Some polarisation reaches 1 per μm at 1.52 eV, and at 2.20 eV all of them do, a spread of 0.68 eV. By axis, it is first reached at 2.20 eV along a, 1.85 eV along b and 1.52 eV along c.", "Up to 8 eV, the mean ε₂, smoothed by 0.1 eV, has peaks of 2.1 at 3.6 eV and 11 at 6.3 eV.", "Light of 589 nm lies above the direct gap, so the index there is the real part of a complex one, which we haven't tested and which can change fast with the wavelength. The mean index rises by 0.0845 from 656 to 486 nm, for an Abbe number of 18.7, which doesn't count, since the crystal absorbs at or near those wavelengths.", "Sunlight (AM1.5G) offers 29.8 mA/cm² above the band gap of 1.48 eV, of which a film 500 nm thick on a mirror, with no reflection at its front, absorbs 21.7. With only the radiative loss of a perfect absorber with that gap, a film's efficiency would be 23.4%.", "The remaining notes are on the crystal's structure and ground state.", "At its size, the gap in r²SCAN+rVV10 is typically 20 to 40% too narrow, by our tests, and can be under half the real one."]}, "run_times": {"this_property": ["HSE06 single point with band energies (18 atoms, 60 k-points, bands at 2 k-points): 44 s on 32 vCPUs (AMD EPYC).", "r²SCAN+rVV10 single point with independent-particle optics (18 atoms, 80 k-points, 179 bands, k·p interpolation between the k-points): 45 s on 16 vCPUs (AMD EPYC).", "r²SCAN+rVV10 single point with independent-particle optics (18 atoms, 80 k-points, 1 k-point for the optics, 47 empty bands): 41 s on 16 vCPUs (AMD EPYC).", "Together these used 46 vCPU-minutes."]}}